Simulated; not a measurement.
{"formula": "La2MgZn4Ga3", "space_group": "P-4m2", "property": "surface energy and work function", "of": {"face": "(0 0 1)", "terminations": ["La, with Ga at 1.15 Å beneath it as cut", "Zn, with MgGa at 1.53 Å beneath it as cut"]}, "method": {"name": "r²SCAN on a slab", "program": "dft", "known_error": "In our r²SCAN tests, work functions were 0.2 eV too low on average and up to 0.7 (37 faces of 16 crystals), and five elements' mean surface energies within 21% of measurement; compounds' are untested."}, "notes": ["The surface stress is rough: in our test on one face of a metal, it went from 0.8 to 1.9 N/m with the mesh and the thickness.", "The cut breaks 21.4 La–Zn (3.33 Å), 10.7 La–Ga (3.57 Å), 10.7 La–Mg (3.57 Å) and 5.4 Zn–Ga (2.47 Å) bonds per nm², for the two new faces together.", "The slab's two sides differ, so its energy and stress are their means, and any pair of numbers is in the order of the terminations.", "The slab is bare and stoichiometric. A learned potential (PET-OMat) chose its cut and starting positions, from which r²SCAN relaxed it, with its middle held. A reconstruction may have been missed, and no other thickness was tried."], "structure": {"cell": {"a": 4.322, "c": 10.789}, "sites": [["La", "2g", 0, 0.5, 0.2637], ["Mg", "1a", 0, 0, 0], ["Zn", "1c", 0.5, 0.5, 0.5], ["Zn", "1d", 0, 0, 0.5], ["Zn", "2g", 0, 0.5, 0.8587], ["Ga", "1b", 0.5, 0.5, 0], ["Ga", "2g", 0, 0.5, 0.6295]], "relaxed_in": "r²SCAN", "starting_structure": "a calculated one from the Alexandria database", "slab": {"atoms": 10, "thickness_A": 10.8, "surface_cell": {"a": 4.32, "b": 4.32, "gamma": 90.0}}}, "values": {"mean_surface_energy_J_per_m2": 1.24, "work_function_eV": [2.32, 3.98], "mean_tensile_surface_stress_averaged_over_directions_N_per_m": -0.1, "outer_atoms_move_out_from_slab_middle_A": [{"La": -0.33}, {"Zn": -0.09}]}, "ground_state": {"method": "r²SCAN", "program": "dft", "energy_above_hull_meV_per_atom": 8, "magnetic_order": "none"}, "notes_on_the_results": {"notes": ["Another cut of this face gives 1.19 J/m², as the mean of its two sides."]}, "run_times": {"this_property": ["The learned potential PET-OMat, first guess at the structure, which DFT may not use (10 atoms): 8 s on 4 vCPUs (AMD EPYC).", "The learned potential PET-OMat, screening and relaxations of candidate slabs, 3 runs (at most 112 atoms): from 28 s (1 face) to 5.7 min (13 faces) on 16 vCPUs (AMD EPYC), summing to 6.7 min.", "r²SCAN relaxation in a fixed cell, 4 runs (cell with vacuum): from 20 s (10 atoms, 81 k-points, 5 steps) to 69 s (40 atoms, 18 k-points, 6 steps) on 16 vCPUs, summing to 2.9 min.", "r²SCAN single point, 7 runs: from 18 s (10 atoms, 1,170 k-points) to 76 s (40 atoms, 45 k-points, cell with vacuum) on 16 vCPUs, summing to 4.9 min.", "r²SCAN single point (10 atoms, 169 k-points, cell with vacuum): 41 s on 4 vCPUs (AMD EPYC).", "Together these used 3.9 vCPU-hours.", "These runs were for 4 cuts of its faces together."]}}